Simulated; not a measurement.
{"material": "amorphous SiO₂/largely crystalline HfO₂ with an oxide layer of 50% Al and 50% Ba", "family": "dipole layers between amorphous silica and largely crystalline hafnia", "design": {"dopant": "Ba", "codopant": "Al", "share": 50}, "added_cations_1e14_per_cm2": {"Al": 3.63, "Ba": 3.63}, "method": "Learned potentials made this structure. NEP89 quenched the two films, and PET-MAD relaxed them, and then, with every mass set to 25 u, melted the middle of the stack at 5000 K, held it at 3200 K for 4.5 ps, cooled it to 1400 K in 9 ps and then to 100 K, and relaxed it. r²SCAN at 500 eV (PAW, Γ point, dipole correction) then relaxed it for up to 12 steps, towards 0.12 eV/Å. Atoms tagged 0 stayed where the potentials put them, and those tagged 2 moved as one body. The undoped stacks' and crystalline oxides' values were calculated beforehand in the DFT code, with the same PAW files. A threshold shift is the vacuum step of a blank, which is the same stack with a layer of HfO₂, less this stack's.", "check_against_measurements": "This method missed its check: for six elements, differences between mean shifts were 0.32 V off, where 0.25 was allowed and predicting no change gives 0.44. That supports a large change's direction, and not its size. The other quantities are unchecked. Measured with Al alone, in other stacks: +40 mV for each 10¹⁴/cm² (Suarez-Segovia et al., IEEE Electron Device Letters), and +0.12 V for 0.56 nm of its oxide (Zheng et al., IEEE Transactions on Electron Devices, 2022). No measured shift was compared for Ba.", "limits": "There is no silicon channel, gate metal or fixed charge, and the layer was put at the interface by hand. The potentials have no explicit long-range electrostatics. PET-MAD's energies favour large dipoles more than r²SCAN's do, so it probably exaggerates differences between layers. The slab's free faces can set its gap. The melt's height is fixed by an assumed volume for each oxide, which the added thickness mostly repeats.", "note": "This is one small glass. Its step scatters from glass to glass by 0.6 to 1.2 V, depending on the layer, so only the mean of many is a prediction. A state's shares are as the DFT code divides it among the atoms, and another division would give other shares.", "zero_of_the_shifts": "The blank only adds HfO₂ to HfO₂, which should shift nothing, yet its vacuum step lies 0.26 ± 0.05 V from that of the stack with no layer, for an unknown cause. So the zero of these shifts is unsure by about that much, and those from the blank were mostly more negative than the measured ones.", "threshold_shift_of_all_cells_V": {"mean": -0.695, "standard_error": 0.081, "cells": 128, "mean_from_the_stack_with_no_layer": -0.43}, "r2SCAN": {"vacuum_step_hafnia_less_silica_eV": -0.194, "slab_gap_eV": 4.06, "highest_filled_state_shares": {"O": 0.96, "Si": 0.0, "Hf": 0.04, "Ba": 0.0, "Al": 0.0}, "lowest_empty_state_shares": {"O": 0.67, "Si": 0.16, "Hf": 0.05, "Ba": 0.07, "Al": 0.06}, "threshold_shift_V": -0.805, "largest_force_left_eV_per_angstrom": 0.117, "dopants": {"Al": {"effective_coordination_number": 4.17, "oxygen_bond_angstrom": 1.791, "share_of_its_oxygens_on_Si": 0.29, "share_of_its_oxygens_on_Hf": 0.64}, "Ba": {"effective_coordination_number": 5.52, "oxygen_bond_angstrom": 2.728, "share_of_its_oxygens_on_Si": 0.47, "share_of_its_oxygens_on_Hf": 0.53}}, "Si_O_Si_bridges": 45, "oxygens_on_one_Si": 6, "O_O_bonds": 0}, "structure_from_the_learned_potentials": {"cell_angstrom": [10.5, 10.5, 29.0], "elements": "O O Si Si Si Si O Si O O O Si O O O O O O O O Si Si Si Si O O O O O O O Si O O O O O O Si O Si O O O Si Si Si Si O O Si Si Si O O O Si O O O O O O Si Si Si O O O O O O Hf O O O Hf O Hf O O Hf Hf O Hf O O O O Hf O Hf Hf O O O O O O O O O O O O O O O O Hf O O Hf Hf O Hf O O O O Hf Hf Hf O Hf Hf Hf Hf O O O O O O Hf O O O O Hf Hf O O Hf O Ba O O Ba Ba O O O Al Al Al O O Al Ba O O", "tags": "010000111110011101010010010000100010011011011011111011111011000100110000112111222221222122211122112221212111111212222112121212211211222112112121111111111111111111", "positions_angstrom": [[1.488, 1.186, 7.048], [3.255, 1.247, 10.12], [5.208, 3.607, 6.392], [2.001, 6.512, 8.613], [0.108, 1.765, 7.742], [2.524, 10.424, 6.822], [9.002, 2.63, 11.002], [2.064, 9.877, 13.419], [3.222, 8.958, 14.138], [4.51, 6.789, 14.637], [10.267, 5.06, 15.574], [10.142, 4.735, 8.042], [2.964, 9.984, 8.341], [9.292, 7.798, 10.422], [4.756, 9.748, 10.423], [7.705, 3.109, 13.165], [0.076, 7.246, 5.248], [5.283, 8.352, 12.578], [6.92, 10.474, 6.261], [8.726, 7.344, 13.168], [5.449, 0.636, 6.594], [6.545, 5.991, 6.534], [4.073, 7.762, 13.42], [3.738, 6.014, 6.257], [5.057, 3.62, 8.008], [6.823, 4.017, 10.041], [7.717, 6.801, 5.778], [5.443, 2.107, 5.915], [2.614, 6.814, 5.424], [1.752, 9.341, 5.89], [2.155, 7.238, 10.055], [5.653, 4.68, 9.072], [9.348, 0.839, 7.233], [1.266, 7.563, 7.617], [7.11, 8.879, 10.835], [9.539, 5.99, 7.222], [3.376, 6.123, 7.842], [5.236, 2.594, 11.83], [8.349, 4.081, 10.516], [9.103, 8.836, 6.363], [2.491, 1.653, 11.495], [0.306, 1.719, 9.301], [10.342, 3.314, 7.262], [0.812, 1.516, 11.663], [4.668, 5.13, 14.538], [9.23, 7.217, 6.178], [4.336, 3.899, 11.658], [5.868, 9.516, 11.602], [4.501, 4.791, 10.264], [9.12, 4.419, 9.181], [10.021, 1.406, 10.651], [4.172, 0.146, 9.22], [1.738, 7.453, 11.609], [6.188, 4.868, 15.113], [8.746, 5.277, 11.542], [0.456, 6.526, 11.955], [9.312, 6.837, 11.806], [7.96, 9.428, 8.458], [2.782, 3.25, 11.767], [9.269, 10.483, 10.561], [6.523, 4.466, 5.966], [3.907, 4.44, 5.829], [3.986, 0.092, 6.075], [8.445, 9.154, 10.017], [1.427, 7.761, 6.0], [8.323, 10.082, 7.031], [4.635, 4.85, 12.93], [2.987, 6.951, 12.516], [5.176, 6.732, 6.067], [1.083, 5.178, 8.653], [6.45, 5.825, 8.184], [5.37, 0.556, 8.214], [7.559, 1.828, 19.585], [5.834, 2.952, 20.012], [7.5, 4.228, 21.929], [7.502, 8.309, 17.944], [5.65, 9.572, 18.325], [9.199, 5.618, 20.077], [7.501, 8.008, 23.308], [0.506, 6.762, 21.727], [4.001, 4.233, 21.939], [5.752, 5.344, 22.212], [3.999, 8.011, 23.314], [0.424, 2.198, 15.644], [5.751, 0.1, 22.221], [0.501, 4.232, 21.938], [9.251, 1.462, 23.701], [8.403, 2.993, 15.905], [2.25, 1.467, 23.708], [4.001, 2.763, 23.332], [5.751, 1.464, 23.698], [0.304, 6.799, 19.501], [7.493, 6.853, 19.546], [2.216, 0.295, 20.068], [2.251, 9.16, 23.745], [2.251, 3.912, 23.752], [6.676, 2.527, 17.751], [2.298, 2.853, 20.152], [9.247, 3.908, 23.75], [0.504, 9.486, 21.928], [3.993, 1.514, 21.745], [5.893, 10.273, 16.415], [2.249, 6.717, 23.692], [0.897, 10.471, 17.78], [7.499, 1.51, 21.743], [2.238, 5.668, 20.142], [1.224, 2.734, 17.924], [5.732, 5.578, 20.096], [0.752, 5.26, 18.051], [5.719, 4.333, 18.473], [9.309, 2.683, 18.86], [3.989, 6.762, 21.728], [7.336, 1.099, 16.428], [0.503, 8.01, 23.313], [5.753, 9.156, 23.74], [2.251, 0.106, 22.226], [7.501, 9.482, 21.922], [3.866, 8.491, 18.017], [7.565, 0.26, 18.337], [3.999, 9.487, 21.929], [9.246, 9.385, 18.364], [0.501, 2.763, 23.333], [4.082, 1.731, 19.69], [9.252, 6.712, 23.68], [0.612, 1.615, 19.556], [9.251, 5.343, 22.212], [2.25, 5.35, 22.217], [3.902, 7.075, 19.584], [5.685, 0.351, 20.026], [5.754, 3.909, 23.751], [1.112, 10.22, 14.668], [9.214, 8.134, 19.915], [5.749, 6.715, 23.679], [0.503, 1.514, 21.746], [7.501, 2.761, 23.329], [4.016, 3.098, 18.12], [9.458, 0.361, 20.002], [9.25, 9.153, 23.738], [3.827, 0.405, 18.164], [10.117, 3.617, 16.932], [9.252, 0.1, 22.222], [5.713, 8.053, 19.742], [7.499, 6.756, 21.725], [2.392, 4.24, 18.714], [1.985, 8.113, 19.467], [10.392, 3.705, 13.422], [3.491, 4.412, 15.329], [6.372, 0.255, 12.458], [3.615, 1.751, 15.869], [8.119, 6.952, 15.65], [6.135, 1.981, 14.777], [7.243, 5.537, 17.977], [1.484, 9.004, 12.143], [6.402, 1.913, 12.914], [0.279, 0.489, 16.039], [7.163, 3.467, 14.779], [2.85, 0.701, 12.807], [10.351, 7.815, 17.645], [2.472, 9.674, 18.634], [1.872, 6.73, 16.115], [3.951, 5.616, 18.16], [9.103, 10.49, 16.299]]}, "structure_after_r2SCAN": {"cell_angstrom": [10.5, 10.5, 29.0], "elements": "O O Si Si Si Si O Si O O O Si O O O O O O O O Si Si Si Si O O O O O O O Si O O O O O O Si O Si O O O Si Si Si Si O O Si Si Si O O O Si O O O O O O Si Si Si O O O O O O Hf O O O Hf O Hf O O Hf Hf O Hf O O O O Hf O Hf Hf O O O O O O O O O O O O O O O O Hf O O Hf Hf O Hf O O O O Hf Hf Hf O Hf Hf Hf Hf O O O O O O Hf O O O O Hf Hf O O Hf O Ba O O Ba Ba O O O Al Al Al O O Al Ba O O", "tags": "010000111110011101010010010000100010011011011011111011111011000100110000112111222221222122211122112221212111111212222112121212211211222112112121111111111111111111", "positions_angstrom": [[1.488, 1.186, 7.048], [3.248, 1.288, 10.01], [5.208, 3.607, 6.392], [2.001, 6.512, 8.613], [0.108, 1.765, 7.742], [2.524, 10.424, 6.822], [9.077, 2.654, 11.055], [2.133, 10.044, 13.22], [3.25, 9.142, 14.017], [4.594, 6.929, 14.491], [10.103, 5.328, 15.06], [10.142, 4.735, 8.042], [2.964, 9.984, 8.341], [9.456, 7.855, 10.266], [4.762, 9.729, 10.402], [7.411, 3.611, 12.54], [0.076, 7.246, 5.248], [5.475, 8.656, 12.681], [6.92, 10.474, 6.261], [8.866, 7.673, 12.946], [5.449, 0.636, 6.594], [6.545, 5.991, 6.534], [4.194, 7.995, 13.356], [3.738, 6.014, 6.257], [5.057, 3.62, 8.008], [6.829, 4.064, 10.034], [7.717, 6.801, 5.778], [5.443, 2.107, 5.915], [2.614, 6.814, 5.424], [1.752, 9.341, 5.89], [2.234, 7.298, 9.983], [5.653, 4.68, 9.072], [9.348, 0.839, 7.233], [1.266, 7.563, 7.617], [7.161, 8.768, 10.757], [9.539, 5.99, 7.222], [3.376, 6.123, 7.842], [4.995, 2.628, 11.548], [8.334, 4.129, 10.654], [9.103, 8.836, 6.363], [2.507, 1.741, 11.364], [0.303, 1.719, 9.294], [10.342, 3.314, 7.262], [0.866, 1.484, 11.616], [4.426, 5.276, 14.382], [9.23, 7.217, 6.178], [4.207, 4.006, 11.499], [6.002, 9.609, 11.466], [4.454, 4.925, 10.165], [9.151, 4.391, 9.242], [10.035, 1.413, 10.655], [4.172, 0.146, 9.22], [1.881, 7.608, 11.512], [5.843, 4.77, 15.044], [8.919, 5.43, 11.488], [0.621, 6.685, 11.955], [9.472, 6.976, 11.689], [7.96, 9.428, 8.458], [2.644, 3.381, 11.559], [9.266, 10.503, 10.551], [6.523, 4.466, 5.966], [3.907, 4.44, 5.829], [3.986, 0.092, 6.075], [8.504, 9.157, 9.98], [1.427, 7.761, 6.0], [8.323, 10.082, 7.031], [4.527, 4.898, 12.792], [3.191, 7.184, 12.359], [5.176, 6.732, 6.067], [1.083, 5.178, 8.653], [6.45, 5.825, 8.184], [5.37, 0.556, 8.214], [7.487, 2.1, 19.019], [5.792, 3.258, 19.415], [7.458, 4.509, 21.342], [7.434, 8.578, 17.422], [5.606, 9.838, 17.791], [9.152, 5.88, 19.498], [7.459, 8.29, 22.721], [0.463, 7.043, 21.14], [3.958, 4.515, 21.352], [5.709, 5.626, 21.626], [3.956, 8.293, 22.727], [0.344, 2.437, 15.124], [5.709, 0.382, 21.634], [0.458, 4.514, 21.352], [9.208, 1.744, 23.114], [8.342, 3.223, 15.319], [2.207, 1.749, 23.121], [3.958, 3.045, 22.745], [5.708, 1.746, 23.112], [0.249, 7.055, 18.942], [7.439, 7.112, 18.994], [2.177, 0.577, 19.502], [2.208, 9.441, 23.158], [2.208, 4.194, 23.165], [6.612, 2.746, 17.172], [2.277, 3.153, 19.534], [9.205, 4.189, 23.163], [0.461, 9.768, 21.342], [3.951, 1.796, 21.158], [5.851, 10.522, 15.856], [2.207, 6.999, 23.105], [0.833, 10.749, 17.293], [7.457, 1.791, 21.156], [2.199, 5.933, 19.529], [1.164, 3.005, 17.356], [5.698, 5.854, 19.487], [0.668, 5.526, 17.477], [5.693, 4.616, 17.836], [9.236, 2.945, 18.247], [3.946, 7.044, 21.141], [7.332, 1.326, 15.886], [0.46, 8.291, 22.726], [5.71, 9.437, 23.153], [2.208, 0.387, 21.639], [7.458, 9.764, 21.335], [3.806, 8.79, 17.48], [7.519, 0.512, 17.792], [3.957, 9.768, 21.342], [9.178, 9.665, 17.859], [0.458, 3.044, 22.746], [4.052, 2.048, 19.117], [9.21, 6.994, 23.093], [0.591, 1.89, 18.994], [9.208, 5.625, 21.625], [2.208, 5.631, 21.63], [3.846, 7.337, 18.998], [5.653, 0.654, 19.448], [5.711, 4.191, 23.164], [1.086, 10.357, 14.365], [9.167, 8.405, 19.381], [5.706, 6.997, 23.092], [0.46, 1.796, 21.159], [7.458, 3.042, 22.742], [3.988, 3.375, 17.513], [9.413, 0.658, 19.437], [9.207, 9.434, 23.151], [3.775, 0.69, 17.616], [10.021, 3.875, 16.432], [9.21, 0.381, 21.635], [5.65, 8.33, 19.181], [7.457, 7.038, 21.138], [2.36, 4.53, 18.067], [1.909, 8.388, 18.888], [10.822, 3.996, 13.074], [3.051, 4.736, 14.968], [6.613, 0.492, 11.953], [3.723, 1.914, 15.389], [7.971, 7.212, 15.26], [6.204, 2.139, 14.206], [7.271, 5.786, 17.416], [1.613, 9.171, 11.93], [6.388, 2.125, 12.419], [0.232, 0.76, 15.606], [7.06, 3.723, 14.275], [2.977, 0.859, 12.682], [10.228, 8.068, 17.088], [2.427, 9.946, 18.094], [1.497, 7.104, 15.524], [3.947, 5.903, 17.563], [9.073, 10.727, 15.792]]}, "run_times": ["melt and quench of 2 cells with the learned potential PET-MAD, 64 runs (162 atoms): 2,515 to 5,271 s each on 4 vCPUs (AMD EPYC, Intel Xeon).", "r²SCAN relaxation, 128 runs (162 atoms): 84 to 915 s each on 16 vCPUs (AMD EPYC, Intel Xeon).", "HSE06 single point, 4 runs (162 atoms): 379 to 1,149 s each on 16 vCPUs (AMD EPYC, Intel Xeon)."]}